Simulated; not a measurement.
{"formula": "MgZr2Ge2", "space_group": "P4/mbm", "property": "Bader charges", "method": {"name": "r²SCAN, with Bader's analysis of the density", "program": "our DFT code", "known_error": "In our tests on over 100 crystals, our DFT code's and VASP's mean charges of an element differed by 0.01 e in the median, and by about 0.3 e at most, in perchlorates, where our DFT code's match a calculation with all the electrons."}, "notes": ["A Bader charge is not an oxidation state: in a salt it's usually smaller, and in an alloy it also counts how the atoms share the space.", "Our own script averages the atoms' charges, and gives any maximum of the density on a bond between two like atoms of a non-metal or metalloid to those atoms.", "Electrons between the atoms, as in an electride, count as an atom's unless the density has a maximum there."], "structure": {"cell": {"a": 7.108, "c": 3.791}, "sites": [["Mg", "2a", 0, 0, 0], ["Zr", "4h", 0.1632, 0.6632, 0.5], ["Ge", "4g", 0.3629, 0.8629, 0]], "relaxed_in": "r²SCAN", "starting_structure": "a calculated one from the Alexandria database"}, "values": {"mean_charges_e": {"Mg": 1.43, "Zr": 1.25, "Ge": -1.97}, "mean_basin_volumes_Å3": {"Mg": 7.5, "Zr": 17.1, "Ge": 27.1}}, "ground_state": {"method": "r²SCAN", "program": "our DFT code", "energy_above_hull_meV_per_atom": 76, "magnetic_order": "none"}, "run_times": {"this_property": ["Our DFT code, r²SCAN single point with Bader charges (10 atoms, 448 k-points): 26 s on 4 vCPUs (AMD EPYC)."]}}